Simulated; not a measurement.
{"material": "monolayer MoSSe (Se side down) on Zn(0001)", "family": "contacts to monolayer semiconductors", "design": {"channel": "Se-down-MoSSe", "contact": "Zn", "face": null}, "system": "monolayer MoSSe (Se side down) on Zn(0001)", "channel": "MoSSe (Se side down)", "contact": "Zn", "contact_structure": "hcp", "contact_face": "(0001)", "method": "One unstrained sheet on a slab of the contact, relaxed in r²SCAN+rVV10 by our DFT code, with 0.1 eV of Gaussian smearing, from a structure that the learned potential PET-MAD had chosen and relaxed. The free sheet's HSE06 band edges, with spin–orbit shifts from r²SCAN in VASP, are placed by the electrostatic potential at the sheet's innermost atoms. The values are the cells' weighted mean.", "check_against_measurements": {"summary": "Against published spectra of 18 monolayers on clean conductors (such as those of Bruix et al.), hole barriers were 0.20 eV off (root mean square, and 0.64 at worst), and the change from one channel to another 0.13 eV off, while three monolayer transistors' electron barriers (Xing et al. and Liu et al.) were 0.16 to 0.63 eV under the calculated ones. The change from one contact to another is much less sure: in those spectra it was 0.23 eV off, no better than predicting no change (0.20), and in devices, mostly of thicker flakes that were calculated as one sheet, it was 0.34 eV off against 0.42, a gain that rests on one laboratory's series, with only 5 of 14 large calculated changes measured at half their size or more. One more measured contact gave no result, as its relaxation didn't settle. A later comparison, with one spectrum each of MoSSe, WSSe, PtTe₂, phosphorene, arsenene and PbI₂ (such as that of Sakano et al.), was worse: their hole barriers were 0.38 eV off (0.73 for phosphorene), and a change of channel 0.41 eV, against 0.73 for predicting none. Beyond those, only the dichalcogenides of Mo and W, PtSe₂, InSe and GaSe were compared. The other properties, the metallic compounds and most of the other contacts weren't.", "properties": {"electron barrier": {"bar": "missed, with an error of 0.23 eV in a change of contact in spectra, against 0.20 for predicting no change, though it met the bar in devices and, over all the spectra, for a change of channel", "least_change_taken_as_resolved": "0.45 eV"}, "hole barrier": {"bar": "missed, with an error of 0.23 eV in a change of contact in spectra, against 0.20 for predicting no change, though it met the bar in devices and, over all the spectra, for a change of channel", "least_change_taken_as_resolved": "0.45 eV"}}, "failed": {"a barrier's change between two contacts, against spectra": "an error in a change of 0.23 eV, against a bar of 0.40 and 0.20 for predicting no change, though it beat that against devices"}}, "limits": "This is an ideal, clean and static contact to an undoped sheet, unlike a metal that is evaporated straight onto one. The free sheet's edges are moved rigidly, which leaves out the contact's screening of the gap and the mixing of their states. Barriers read from transistors can be far lower. Only pure Fe, Co and Ni have spin, and no charge density wave is looked for, though a contact's free top layer can relax into one. The sheet can shift one thin slab's work function by up to about 0.3 eV.", "notes": ["its edges are moved with the potential at its middle, so once carriers enter a band that lies on one side, the barriers can be off by about 0.3 eV"], "definitions": "The electron barrier is the sheet's conduction edge less the Fermi level, and the hole barrier the Fermi level less its valence edge. The spacing is between the two facing planes of atoms. The work of separation parts the two without letting either relax.", "free_sheet": {"structure": "Janus 2H", "lattice_A": [3.237, 3.237], "ionisation_energy_eV": 5.588, "electron_affinity_eV": 3.641}, "values": {"electron_barrier_eV": 0.633, "hole_barrier_eV": 1.315, "work_function_of_slab_underside_eV": 4.182, "vacuum_level_change_on_adding_sheet_eV": 0.834, "rigid_work_of_separation_J_per_m2": 0.473, "spacing_between_outer_planes_A": 3.218}, "cells": [{"contact_thickness": "4 planes", "contact_strains": [-0.0151, -0.0151], "area_A2": 108.87, "weight": 0.5, "values": {"electron_barrier_eV": 0.688, "hole_barrier_eV": 1.259, "work_function_of_slab_underside_eV": 4.246, "vacuum_level_change_on_adding_sheet_eV": 0.826, "rigid_work_of_separation_J_per_m2": 0.457, "spacing_between_outer_planes_A": 3.248}, "largest_force_eV_per_A": 0.028, "structure_from_learned_potential": {"cell_A": [[0.0, 11.212, 0.0], [-9.71, -5.606, 0.0], [0.0, 0.0, 28.053]], "symbols": ["Mo", "S", "Se", "Mo", "S", "Se", "Mo", "S", "Se", "Mo", "S", "Se", "Mo", "S", "Se", "Mo", "S", "Se", "Mo", "S", "Se", "Mo", "S", "Se", "Mo", "S", "Se", "Mo", "S", "Se", "Mo", "S", "Se", "Mo", "S", "Se", "Zn", "Zn", "Zn", "Zn", "Zn", "Zn", "Zn", "Zn", "Zn", "Zn", "Zn", "Zn", "Zn", "Zn", "Zn", "Zn", "Zn", "Zn", "Zn", "Zn", "Zn", "Zn", "Zn", "Zn", "Zn", "Zn", "Zn", "Zn", "Zn", "Zn", "Zn", "Zn", "Zn", "Zn", "Zn", "Zn", "Zn", "Zn", "Zn", "Zn", "Zn", "Zn", "Zn", "Zn", "Zn", "Zn", "Zn", "Zn", "Zn", "Zn", "Zn", "Zn", "Zn", "Zn", "Zn", "Zn", "Zn", "Zn", "Zn", "Zn", "Zn", "Zn", "Zn", "Zn", "Zn", "Zn", "Zn", "Zn", "Zn", "Zn", "Zn", "Zn", "Zn", "Zn", "Zn", "Zn"], "positions_A": [[-8.255, -2.438, 19.518], [-8.259, -0.568, 21.051], [-8.252, -0.57, 17.838], [-5.018, -2.44, 19.521], [-5.02, -0.568, 21.053], [-5.019, -0.568, 17.845], [-6.64, 0.367, 19.521], [-6.64, 2.236, 21.051], [-6.639, 2.231, 17.838], [-8.259, 3.17, 19.516], [-8.257, 5.037, 21.051], [-8.254, 5.037, 17.832], [-3.397, 0.37, 19.52], [-3.4, 2.237, 21.051], [-3.401, 2.234, 17.835], [-5.019, 3.168, 19.517], [-5.019, 5.035, 21.051], [-5.017, 5.035, 17.831], [-6.636, 5.967, 19.516], [-6.638, 7.838, 21.051], [-6.632, 7.84, 17.839], [-0.161, 0.368, 19.516], [-0.164, 2.236, 21.051], [-0.16, 2.236, 17.832], [-1.78, 3.171, 19.515], [-1.784, 5.038, 21.05], [-1.781, 5.038, 17.83], [-3.401, 5.969, 19.515], [-3.401, 7.839, 21.051], [-3.399, 7.844, 17.836], [-0.168, 5.974, 19.516], [-0.168, 7.841, 21.051], [-0.165, 7.842, 17.832], [-1.783, 8.778, 19.517], [-1.782, 10.646, 21.051], [-1.782, 10.648, 17.836], [-8.683, -3.234, 14.486], [-6.139, -2.948, 14.685], [-7.67, -0.874, 14.694], [-9.2, 1.189, 14.488], [-5.112, -0.585, 14.816], [-6.645, 1.481, 14.644], [-8.18, 3.544, 14.44], [-2.558, -0.292, 14.617], [-4.086, 1.772, 14.629], [-5.623, 3.832, 14.462], [-7.156, 5.907, 14.444], [-0.002, 0.006, 14.434], [-1.532, 2.069, 14.463], [-3.068, 4.132, 14.448], [-4.607, 6.201, 14.484], [-0.509, 4.436, 14.466], [-2.053, 6.5, 14.456], [-3.586, 8.559, 14.661], [-1.033, 8.86, 14.462], [-8.858, -1.77, 11.987], [-6.303, -1.475, 11.987], [-7.836, 0.59, 11.987], [-9.369, 2.656, 11.987], [-5.281, 0.885, 11.987], [-6.814, 2.951, 11.987], [-8.347, 5.016, 11.987], [-2.726, 1.18, 11.987], [-4.259, 3.246, 11.987], [-5.792, 5.311, 11.987], [-7.325, -3.836, 11.987], [-0.17, 1.475, 11.987], [-1.704, 3.541, 11.987], [-3.237, 5.606, 11.987], [-4.77, 7.671, 11.987], [-0.681, 5.901, 11.987], [-2.215, 7.966, 11.987], [-3.748, -1.18, 11.987], [-1.192, 10.327, 11.987], [-8.688, -3.246, 9.508], [-6.133, -2.951, 9.508], [-7.666, -0.885, 9.508], [-9.199, 1.18, 9.508], [-5.11, -0.59, 9.508], [-6.644, 1.475, 9.508], [-8.177, 3.541, 9.508], [-2.555, -0.295, 9.508], [-4.088, 1.77, 9.508], [-5.622, 3.836, 9.508], [-7.155, 5.901, 9.508], [0.0, 0.0, 9.508], [-1.533, 2.065, 9.508], [-3.066, 4.131, 9.508], [-4.6, 6.196, 9.508], [-0.511, 4.426, 9.508], [-2.044, 6.491, 9.508], [-3.577, 8.557, 9.508], [-1.022, 8.852, 9.508], [-8.858, -1.77, 7.0], [-6.303, -1.475, 7.0], [-7.836, 0.59, 7.0], [-9.369, 2.656, 7.0], [-5.281, 0.885, 7.0], [-6.814, 2.951, 7.0], [-8.347, 5.016, 7.0], [-2.726, 1.18, 7.0], [-4.259, 3.246, 7.0], [-5.792, 5.311, 7.0], [-7.325, -3.836, 7.0], [-0.17, 1.475, 7.0], [-1.704, 3.541, 7.0], [-3.237, 5.606, 7.0], [-4.77, 7.671, 7.0], [-0.681, 5.901, 7.0], [-2.215, 7.966, 7.0], [-3.748, -1.18, 7.0], [-1.192, 10.327, 7.0]]}, "structure_after_dft": {"cell_A": [[0.0, 11.212, 0.0], [-9.71, -5.606, 0.0], [0.0, 0.0, 28.053]], "symbols": ["Mo", "S", "Se", "Mo", "S", "Se", "Mo", "S", "Se", "Mo", "S", "Se", "Mo", "S", "Se", "Mo", "S", "Se", "Mo", "S", "Se", "Mo", "S", "Se", "Mo", "S", "Se", "Mo", "S", "Se", "Mo", "S", "Se", "Mo", "S", "Se", "Zn", "Zn", "Zn", "Zn", "Zn", "Zn", "Zn", "Zn", "Zn", "Zn", "Zn", "Zn", "Zn", "Zn", "Zn", "Zn", "Zn", "Zn", "Zn", "Zn", "Zn", "Zn", "Zn", "Zn", "Zn", "Zn", "Zn", "Zn", "Zn", "Zn", "Zn", "Zn", "Zn", "Zn", "Zn", "Zn", "Zn", "Zn", "Zn", "Zn", "Zn", "Zn", "Zn", "Zn", "Zn", "Zn", "Zn", "Zn", "Zn", "Zn", "Zn", "Zn", "Zn", "Zn", "Zn", "Zn", "Zn", "Zn", "Zn", "Zn", "Zn", "Zn", "Zn", "Zn", "Zn", "Zn", "Zn", "Zn", "Zn", "Zn", "Zn", "Zn", "Zn", "Zn", "Zn", "Zn"], "positions_A": [[-8.252, -2.436, 19.437], [-8.256, -0.568, 20.961], [-8.251, -0.57, 17.744], [-5.016, -2.437, 19.44], [-5.017, -0.566, 20.962], [-5.019, -0.567, 17.75], [-6.637, 0.367, 19.44], [-6.637, 2.238, 20.959], [-6.637, 2.232, 17.742], [-8.255, 3.171, 19.434], [-8.254, 5.04, 20.956], [-8.253, 5.04, 17.738], [-3.399, 0.37, 19.438], [-3.399, 2.239, 20.959], [-3.402, 2.236, 17.741], [-5.018, 3.17, 19.435], [-5.016, 5.039, 20.958], [-5.015, 5.039, 17.739], [-6.634, 5.973, 19.435], [-6.634, 7.84, 20.961], [-6.631, 7.844, 17.743], [-0.161, 0.369, 19.434], [-0.162, 2.236, 20.958], [-0.16, 2.238, 17.739], [-1.78, 3.172, 19.434], [-1.78, 5.039, 20.958], [-1.78, 5.039, 17.738], [-3.398, 5.973, 19.435], [-3.396, 7.841, 20.96], [-3.399, 7.846, 17.742], [-0.163, 5.973, 19.435], [-0.162, 7.843, 20.957], [-0.163, 7.841, 17.739], [-1.781, 8.778, 19.435], [-1.779, 10.647, 20.958], [-1.784, 10.648, 17.741], [-8.683, -3.244, 14.449], [-6.131, -2.951, 14.557], [-7.662, -0.881, 14.558], [-9.196, 1.183, 14.454], [-5.106, -0.589, 14.74], [-6.641, 1.479, 14.559], [-8.175, 3.54, 14.426], [-2.55, -0.296, 14.549], [-4.083, 1.769, 14.548], [-5.62, 3.831, 14.435], [-7.153, 5.9, 14.435], [0.002, -0.0, 14.425], [-1.53, 2.064, 14.443], [-3.064, 4.128, 14.453], [-4.599, 6.194, 14.458], [-0.507, 4.428, 14.456], [-2.044, 6.492, 14.45], [-3.576, 8.554, 14.551], [-1.024, 8.854, 14.434], [-8.858, -1.77, 11.985], [-6.303, -1.475, 11.985], [-7.836, 0.59, 11.985], [-9.369, 2.656, 11.985], [-5.281, 0.885, 11.985], [-6.814, 2.951, 11.985], [-8.347, 5.016, 11.985], [-2.726, 1.18, 11.985], [-4.259, 3.246, 11.985], [-5.792, 5.311, 11.985], [-7.325, -3.836, 11.985], [-0.17, 1.475, 11.985], [-1.704, 3.541, 11.985], [-3.237, 5.606, 11.985], [-4.77, 7.671, 11.985], [-0.681, 5.901, 11.985], [-2.215, 7.966, 11.985], [-3.748, -1.18, 11.985], [-1.192, 10.327, 11.985], [-8.688, -3.246, 9.598], [-6.133, -2.951, 9.598], [-7.666, -0.885, 9.598], [-9.199, 1.18, 9.598], [-5.11, -0.59, 9.598], [-6.644, 1.475, 9.598], [-8.177, 3.541, 9.598], [-2.555, -0.295, 9.598], [-4.088, 1.77, 9.598], [-5.622, 3.836, 9.598], [-7.155, 5.901, 9.598], [0.0, 0.0, 9.598], [-1.533, 2.065, 9.598], [-3.066, 4.131, 9.598], [-4.6, 6.196, 9.598], [-0.511, 4.426, 9.598], [-2.044, 6.491, 9.598], [-3.577, 8.557, 9.598], [-1.022, 8.852, 9.598], [-8.858, -1.77, 7.135], [-6.303, -1.475, 7.135], [-7.836, 0.59, 7.135], [-9.369, 2.656, 7.135], [-5.281, 0.885, 7.135], [-6.814, 2.951, 7.135], [-8.347, 5.016, 7.135], [-2.726, 1.18, 7.135], [-4.259, 3.246, 7.135], [-5.792, 5.311, 7.135], [-7.325, -3.836, 7.135], [-0.17, 1.475, 7.135], [-1.704, 3.541, 7.135], [-3.237, 5.606, 7.135], [-4.77, 7.671, 7.135], [-0.681, 5.901, 7.135], [-2.215, 7.966, 7.135], [-3.748, -1.18, 7.135], [-1.192, 10.327, 7.135]]}}, {"contact_thickness": "5 planes", "contact_strains": [-0.0151, -0.0151], "area_A2": 108.87, "weight": 0.5, "values": {"electron_barrier_eV": 0.577, "hole_barrier_eV": 1.37, "work_function_of_slab_underside_eV": 4.118, "vacuum_level_change_on_adding_sheet_eV": 0.842, "rigid_work_of_separation_J_per_m2": 0.489, "spacing_between_outer_planes_A": 3.189}, "largest_force_eV_per_A": 0.024, "structure_from_learned_potential": {"cell_A": [[0.0, 11.212, 0.0], [-9.71, -5.606, 0.0], [0.0, 0.0, 30.618]], "symbols": ["Mo", "S", "Se", "Mo", "S", "Se", "Mo", "S", "Se", "Mo", "S", "Se", "Mo", "S", "Se", "Mo", "S", "Se", "Mo", "S", "Se", "Mo", "S", "Se", "Mo", "S", "Se", "Mo", "S", "Se", "Mo", "S", "Se", "Mo", "S", "Se", "Zn", "Zn", "Zn", "Zn", "Zn", "Zn", "Zn", "Zn", "Zn", "Zn", "Zn", "Zn", "Zn", "Zn", "Zn", "Zn", "Zn", "Zn", "Zn", "Zn", "Zn", "Zn", "Zn", "Zn", "Zn", "Zn", "Zn", "Zn", "Zn", "Zn", "Zn", "Zn", "Zn", "Zn", "Zn", "Zn", "Zn", "Zn", "Zn", "Zn", "Zn", "Zn", "Zn", "Zn", "Zn", "Zn", "Zn", "Zn", "Zn", "Zn", "Zn", "Zn", "Zn", "Zn", "Zn", "Zn", "Zn", "Zn", "Zn", "Zn", "Zn", "Zn", "Zn", "Zn", "Zn", "Zn", "Zn", "Zn", "Zn", "Zn", "Zn", "Zn", "Zn", "Zn", "Zn", "Zn", "Zn", "Zn", "Zn", "Zn", "Zn", "Zn", "Zn", "Zn", "Zn", "Zn", "Zn", "Zn", "Zn", "Zn", "Zn", "Zn", "Zn", "Zn", "Zn"], "positions_A": [[-8.267, -2.444, 22.082], [-8.271, -0.574, 23.616], [-8.263, -0.576, 20.402], [-5.029, -2.445, 22.086], [-5.031, -0.573, 23.618], [-5.03, -0.573, 20.412], [-6.652, 0.362, 22.086], [-6.652, 2.231, 23.616], [-6.651, 2.226, 20.402], [-8.272, 3.164, 22.081], [-8.268, 5.033, 23.615], [-8.265, 5.032, 20.397], [-3.409, 0.365, 22.085], [-3.412, 2.232, 23.616], [-3.414, 2.229, 20.4], [-5.031, 3.164, 22.082], [-5.03, 5.031, 23.616], [-5.028, 5.03, 20.395], [-6.646, 5.962, 22.08], [-6.649, 7.832, 23.616], [-6.643, 7.835, 20.402], [-0.173, 0.364, 22.08], [-0.176, 2.231, 23.616], [-0.172, 2.231, 20.396], [-1.791, 3.166, 22.08], [-1.795, 5.033, 23.614], [-1.792, 5.032, 20.394], [-3.412, 5.964, 22.079], [-3.411, 7.834, 23.615], [-3.41, 7.84, 20.4], [-0.179, 5.969, 22.08], [-0.179, 7.836, 23.616], [-0.176, 7.836, 20.396], [-1.793, 8.772, 22.081], [-1.793, 10.641, 23.616], [-1.793, 10.643, 20.4], [-8.679, -3.232, 17.063], [-6.139, -2.95, 17.291], [-7.669, -0.872, 17.292], [-9.198, 1.192, 17.072], [-5.11, -0.586, 17.401], [-6.642, 1.484, 17.258], [-8.177, 3.544, 17.026], [-2.552, -0.294, 17.237], [-4.08, 1.77, 17.239], [-5.619, 3.829, 17.043], [-7.154, 5.906, 17.028], [0.0, 0.006, 17.021], [-1.528, 2.067, 17.05], [-3.064, 4.13, 17.038], [-4.607, 6.199, 17.069], [-0.507, 4.438, 17.052], [-2.053, 6.499, 17.041], [-3.584, 8.555, 17.272], [-1.033, 8.86, 17.043], [-8.858, -1.77, 14.556], [-6.303, -1.475, 14.556], [-7.836, 0.59, 14.556], [-9.369, 2.656, 14.556], [-5.281, 0.885, 14.556], [-6.814, 2.951, 14.556], [-8.347, 5.016, 14.556], [-2.726, 1.18, 14.556], [-4.259, 3.246, 14.556], [-5.792, 5.311, 14.556], [-7.325, -3.836, 14.556], [-0.17, 1.475, 14.556], [-1.704, 3.541, 14.556], [-3.237, 5.606, 14.556], [-4.77, 7.671, 14.556], [-0.681, 5.901, 14.556], [-2.215, 7.966, 14.556], [-3.748, -1.18, 14.556], [-1.192, 10.327, 14.556], [-8.688, -3.246, 12.038], [-6.133, -2.951, 12.038], [-7.666, -0.885, 12.038], [-9.199, 1.18, 12.038], [-5.11, -0.59, 12.038], [-6.644, 1.475, 12.038], [-8.177, 3.541, 12.038], [-2.555, -0.295, 12.038], [-4.088, 1.77, 12.038], [-5.622, 3.836, 12.038], [-7.155, 5.901, 12.038], [0.0, 0.0, 12.038], [-1.533, 2.065, 12.038], [-3.066, 4.131, 12.038], [-4.6, 6.196, 12.038], [-0.511, 4.426, 12.038], [-2.044, 6.491, 12.038], [-3.577, 8.557, 12.038], [-1.022, 8.852, 12.038], [-8.858, -1.77, 9.523], [-6.303, -1.475, 9.523], [-7.836, 0.59, 9.523], [-9.369, 2.656, 9.523], [-5.281, 0.885, 9.523], [-6.814, 2.951, 9.523], [-8.347, 5.016, 9.523], [-2.726, 1.18, 9.523], [-4.259, 3.246, 9.523], [-5.792, 5.311, 9.523], [-7.325, -3.836, 9.523], [-0.17, 1.475, 9.523], [-1.704, 3.541, 9.523], [-3.237, 5.606, 9.523], [-4.77, 7.671, 9.523], [-0.681, 5.901, 9.523], [-2.215, 7.966, 9.523], [-3.748, -1.18, 9.523], [-1.192, 10.327, 9.523], [-8.688, -3.246, 7.0], [-6.133, -2.951, 7.0], [-7.666, -0.885, 7.0], [-9.199, 1.18, 7.0], [-5.11, -0.59, 7.0], [-6.644, 1.475, 7.0], [-8.177, 3.541, 7.0], [-2.555, -0.295, 7.0], [-4.088, 1.77, 7.0], [-5.622, 3.836, 7.0], [-7.155, 5.901, 7.0], [0.0, 0.0, 7.0], [-1.533, 2.065, 7.0], [-3.066, 4.131, 7.0], [-4.6, 6.196, 7.0], [-0.511, 4.426, 7.0], [-2.044, 6.491, 7.0], [-3.577, 8.557, 7.0], [-1.022, 8.852, 7.0]]}, "structure_after_dft": {"cell_A": [[0.0, 11.212, 0.0], [-9.71, -5.606, 0.0], [0.0, 0.0, 30.618]], "symbols": ["Mo", "S", "Se", "Mo", "S", "Se", "Mo", "S", "Se", "Mo", "S", "Se", "Mo", "S", "Se", "Mo", "S", "Se", "Mo", "S", "Se", "Mo", "S", "Se", "Mo", "S", "Se", "Mo", "S", "Se", "Mo", "S", "Se", "Mo", "S", "Se", "Zn", "Zn", "Zn", "Zn", "Zn", "Zn", "Zn", "Zn", "Zn", "Zn", "Zn", "Zn", "Zn", "Zn", "Zn", "Zn", "Zn", "Zn", "Zn", "Zn", "Zn", "Zn", "Zn", "Zn", "Zn", "Zn", "Zn", "Zn", "Zn", "Zn", "Zn", "Zn", "Zn", "Zn", "Zn", "Zn", "Zn", "Zn", "Zn", "Zn", "Zn", "Zn", "Zn", "Zn", "Zn", "Zn", "Zn", "Zn", "Zn", "Zn", "Zn", "Zn", "Zn", "Zn", "Zn", "Zn", "Zn", "Zn", "Zn", "Zn", "Zn", "Zn", "Zn", "Zn", "Zn", "Zn", "Zn", "Zn", "Zn", "Zn", "Zn", "Zn", "Zn", "Zn", "Zn", "Zn", "Zn", "Zn", "Zn", "Zn", "Zn", "Zn", "Zn", "Zn", "Zn", "Zn", "Zn", "Zn", "Zn", "Zn", "Zn", "Zn", "Zn", "Zn", "Zn"], "positions_A": [[-8.263, -2.441, 21.885], [-8.268, -0.573, 23.41], [-8.261, -0.575, 20.192], [-5.027, -2.441, 21.889], [-5.028, -0.571, 23.412], [-5.03, -0.572, 20.2], [-6.648, 0.362, 21.889], [-6.649, 2.233, 23.408], [-6.648, 2.226, 20.191], [-8.266, 3.166, 21.882], [-8.265, 5.034, 23.404], [-8.264, 5.035, 20.186], [-3.41, 0.365, 21.888], [-3.41, 2.234, 23.408], [-3.414, 2.23, 20.19], [-5.029, 3.165, 21.884], [-5.027, 5.034, 23.406], [-5.026, 5.034, 20.187], [-6.645, 5.968, 21.882], [-6.646, 7.835, 23.409], [-6.641, 7.84, 20.192], [-0.173, 0.364, 21.881], [-0.174, 2.232, 23.406], [-0.172, 2.233, 20.187], [-1.792, 3.167, 21.882], [-1.792, 5.034, 23.406], [-1.791, 5.035, 20.185], [-3.409, 5.969, 21.883], [-3.407, 7.836, 23.409], [-3.41, 7.842, 20.191], [-0.174, 5.968, 21.883], [-0.174, 7.837, 23.406], [-0.175, 7.837, 20.187], [-1.792, 8.774, 21.884], [-1.79, 10.642, 23.408], [-1.796, 10.644, 20.19], [-8.685, -3.242, 16.961], [-6.137, -2.953, 17.073], [-7.668, -0.88, 17.077], [-9.198, 1.184, 16.961], [-5.109, -0.59, 17.223], [-6.644, 1.48, 17.059], [-8.177, 3.541, 16.93], [-2.551, -0.297, 17.052], [-4.084, 1.77, 17.056], [-5.622, 3.832, 16.948], [-7.155, 5.901, 16.938], [0.001, 0.0, 16.928], [-1.531, 2.064, 16.954], [-3.066, 4.129, 16.952], [-4.603, 6.195, 16.97], [-0.509, 4.428, 16.962], [-2.047, 6.492, 16.956], [-3.579, 8.553, 17.064], [-1.025, 8.854, 16.949], [-8.858, -1.77, 14.498], [-6.303, -1.475, 14.498], [-7.836, 0.59, 14.498], [-9.369, 2.656, 14.498], [-5.281, 0.885, 14.498], [-6.814, 2.951, 14.498], [-8.347, 5.016, 14.498], [-2.726, 1.18, 14.498], [-4.259, 3.246, 14.498], [-5.792, 5.311, 14.498], [-7.325, -3.836, 14.498], [-0.17, 1.475, 14.498], [-1.704, 3.541, 14.498], [-3.237, 5.606, 14.498], [-4.77, 7.671, 14.498], [-0.681, 5.901, 14.498], [-2.215, 7.966, 14.498], [-3.748, -1.18, 14.498], [-1.192, 10.327, 14.498], [-8.688, -3.246, 12.119], [-6.133, -2.951, 12.119], [-7.666, -0.885, 12.119], [-9.199, 1.18, 12.119], [-5.11, -0.59, 12.119], [-6.644, 1.475, 12.119], [-8.177, 3.541, 12.119], [-2.555, -0.295, 12.119], [-4.088, 1.77, 12.119], [-5.622, 3.836, 12.119], [-7.155, 5.901, 12.119], [0.0, 0.0, 12.119], [-1.533, 2.065, 12.119], [-3.066, 4.131, 12.119], [-4.6, 6.196, 12.119], [-0.511, 4.426, 12.119], [-2.044, 6.491, 12.119], [-3.577, 8.557, 12.119], [-1.022, 8.852, 12.119], [-8.858, -1.77, 9.745], [-6.303, -1.475, 9.745], [-7.836, 0.59, 9.745], [-9.369, 2.656, 9.745], [-5.281, 0.885, 9.745], [-6.814, 2.951, 9.745], [-8.347, 5.016, 9.745], [-2.726, 1.18, 9.745], [-4.259, 3.246, 9.745], [-5.792, 5.311, 9.745], [-7.325, -3.836, 9.745], [-0.17, 1.475, 9.745], [-1.704, 3.541, 9.745], [-3.237, 5.606, 9.745], [-4.77, 7.671, 9.745], [-0.681, 5.901, 9.745], [-2.215, 7.966, 9.745], [-3.748, -1.18, 9.745], [-1.192, 10.327, 9.745], [-8.688, -3.246, 7.284], [-6.133, -2.951, 7.284], [-7.666, -0.885, 7.284], [-9.199, 1.18, 7.284], [-5.11, -0.59, 7.284], [-6.644, 1.475, 7.284], [-8.177, 3.541, 7.284], [-2.555, -0.295, 7.284], [-4.088, 1.77, 7.284], [-5.622, 3.836, 7.284], [-7.155, 5.901, 7.284], [0.0, 0.0, 7.284], [-1.533, 2.065, 7.284], [-3.066, 4.131, 7.284], [-4.6, 6.196, 7.284], [-0.511, 4.426, 7.284], [-2.044, 6.491, 7.284], [-3.577, 8.557, 7.284], [-1.022, 8.852, 7.284]]}}], "notes_on_the_results": {"notes": ["the sheet is polar, so its ionisation energy and affinity are those of the side that faces the contact; on the free sheet's far side the vacuum level differs from that side's by +0.74 eV, in r²SCAN"]}, "run_times": ["starting structure from the learned potential PET-MAD, 2 runs (112 to 131 atoms): 43 to 52 s each on 16 vCPUs (Intel Xeon).", "r²SCAN+rVV10 relaxation in our DFT code, 2 runs (112 to 131 atoms): 317 to 740 s each on 60 vCPUs (AMD EPYC).", "r²SCAN+rVV10 single point in our DFT code, 2 runs (112 to 131 atoms): 228 to 254 s each on 60 vCPUs (AMD EPYC).", "r²SCAN+rVV10 single points on the whole and its two parts in our DFT code, 2 runs (112 to 131 atoms): 218 to 425 s each on 60 vCPUs (AMD EPYC)."]}